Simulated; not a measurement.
{"formula": "Al4B6O15", "space_group": "R3", "property": "point defect", "of": {"defect": "B vacancy", "site": ["B", "9b", 0.185, 0.0422, 0.3136]}, "method": {"name": "r²SCAN supercell at one k-point, searched from several starting structures in PBEsol, corrected for its size, and set against HSE06's band edges", "program": "VASP 6.6.1, with our DFT code for the band edges and the permittivity, and pydefect 0.10.1 for the correction", "known_error": "This sort of defect wasn't checked systematically, but donors' levels deeper than 0.1 eV were 0.4 eV from measured ones on average, and anion vacancies' 0.6 eV; formation energies were 0.5 eV off for Schottky and Frenkel pairs, nearly all in halides, and a like calculation of neutral oxygen vacancies was 0.8 eV off."}, "notes": ["The remaining notes are on the crystal's structure and ground state.", "The gap in r²SCAN is typically 20 to 30% too narrow, by our tests."], "caution": "Some of these results are doubtful; see the notes after them.", "structure": {"cell": {"a": 11.44, "c": 6.48}, "sites": [["Al", "3a", 0, 0, 0], ["Al", "9b", 0.0243, 0.7675, 0.0578], ["B", "9b", 0.185, 0.0422, 0.3136], ["B", "9b", 0.1968, 0.1356, 0.6579], ["O", "9b", 0.0578, 0.155, 0.1805], ["O", "9b", 0.0702, 0.6844, 0.2594], ["O", "9b", 0.1549, 0.1176, 0.8594], ["O", "9b", 0.1622, 0.0274, 0.5254], ["O", "9b", 0.1748, 0.7979, 0.8999]], "relaxed_in": "r²SCAN", "starting_structure": "a calculated one from the Materials Project"}, "values": {"host_band_gap_eV": 7.76, "stable_charges": [2, 1, 0, -1, -2, -3], "transition_levels": [{"charges": "+2/+1", "above_valence_band_eV": 0.42, "below_conduction_band_eV": 7.34}, {"charges": "+1/0", "above_valence_band_eV": 2.21, "below_conduction_band_eV": 5.55}, {"charges": "0/-1", "above_valence_band_eV": 2.52, "below_conduction_band_eV": 5.24}, {"charges": "-1/-2", "above_valence_band_eV": 3.57, "below_conduction_band_eV": 4.19}, {"charges": "-2/-3", "above_valence_band_eV": 4.54, "below_conduction_band_eV": 3.23}], "formation_energy_with_fermi_level_at_valence_band_top_eV": {"+2": 2.77, "+1": 3.19, "0": 5.4, "-1": 7.92, "-2": 11.48, "-3": 16.02}, "formation_energy_with_fermi_level_in_mid_gap_eV": 3.72, "growth_for_these_energies": {"favours_the_defect": "most", "chemical_potentials_from_elements_at_0_K_eV": {"B": -4.77}, "in_equilibrium_with": ["O₂ gas at 1000 K and 1 bar", "solid Al₈O₅(BO₄)(BO₃)₃"]}, "opposite_growth": {"chemical_potentials_from_elements_at_0_K_eV": {"B": -0.18}, "in_equilibrium_with": ["solid Al₈O₅(BO₄)(BO₃)₃", "solid B₆O from the Materials Project"], "adds_to_formation_energy_eV": 4.59}, "unpaired_electrons": {"+2": 1, "+1": 0, "0": 1, "-1": 0, "-2": 1, "-3": 0}, "capture_of_a_carrier": {"charge_before": -1, "captures": "electron", "zero_phonon_line_eV": 4.2, "relaxation_energy_eV": 4.74, "mean_phonon_energy_meV": 90, "huang_rhys_factor": null, "classical_barrier_to_nonradiative_capture_eV": 0.02, "emission_peak_if_radiative_eV": null, "emission_width_at_300_K_eV": null}}, "ground_state": {"method": "r²SCAN", "program": "our DFT code", "energy_above_hull_meV_per_atom": 0, "magnetic_order": "none"}, "notes_on_the_results": {"notes": ["Charges from +3 to −3 were calculated, in a supercell of 100 atoms whose images lie 10.9 Å apart. There, at one mean-value k-point, away from Γ, VASP relaxed 46 defect structures with PBEsol, and then, with r²SCAN, the best at each charge that the defect held. A relaxation stops, often at its first step in the second functional, once it is predicted to gain under 4 meV more in the first or 8 meV in the second, and that gain is counted. One that runs out of steps may have up to 50 meV left. The size correction (after Kumagai and Oba) uses a static permittivity of 5.2 to 6.0 by axis. Of two sites it is on the one that is lowest at a charge of −3, by 1.79 eV in PBEsol. Its other charges were started only there, and on another site its levels may differ.", "Aligned by the mean electrostatic potential, HSE06's valence-band top lies 0.90 eV below r²SCAN's, and its conduction-band bottom 0.27 eV above r²SCAN's, whose gap is 6.59 eV with the supercell's settings. Unless it is said below, a deep level stays put while those edges move, so its depth changes by that edge's shift.", "At a charge of −3, its 3 nearest O (at first 1.38 Å away) move by 0.2 to 0.5 Å outwards. At a charge of −2, with one unpaired electron and 82% of the atoms' spin on one O, its 3 nearest O (at first 1.38 Å away) move by 0.2 to 0.5 Å outwards. At a charge of −1, its 3 nearest O (at first 1.38 Å away) move by up to 0.3 Å outwards and 0.3 Å inwards, and two O have formed a bond of 1.51 Å. At a charge of 0, with one unpaired electron and 95% of the atoms' spin on two O, its 3 nearest O (at first 1.38 Å away) move by up to 0.5 Å outwards and 0.2 Å inwards, and two O have formed a bond of 1.34 Å. At a charge of +1, one O atom nearby moves 1.4 Å, into the empty site, and then has 2 O at 1.42 to 1.51 Å.", "At a charge of −1 the defect can capture an electron from the conduction-band bottom, which frees 4.20 eV. The atoms then move, by 7.3 amu^½ Å in mass-weighted distance, and give 4.74 eV to phonons, which is more than that, so it gives off no light. Of that relaxation, 0.44 eV is the correction for the cell's size, mostly for the ions' polarisation beyond it. The motion and its forces are only those within the cell. By the forces that set off that motion, the phonons' mean energy is 90 meV, and so the Huang–Rhys factor is 53. The two states' parabolas cross 0.02 eV up, which is the classical barrier to capture without light. Any error in HSE06's gap passes into these energies. Stiff modes rule the phonons' mean energy, and far softer ones the atoms' motion, so that Huang–Rhys factor can't be trusted. The electron is taken from its band's edge, though by this method it first traps itself in this crystal, by 1.02 eV, which would lower the zero-phonon line by as much. In our tests in GaN, this method's emission peaks were 0.15 to 0.9 eV too low.", "At a charge of +2 at least one starting structure didn't settle, or rearranged the whole cell, and is left out. At a charge of −1 or above, the vacancy's holes can bond the anions around it in many ways. So further starting structures brought those anions together, or moved one towards the empty site. The most promising new structures, if any, were also relaxed in r²SCAN, and count where it finds them clearly lower. A still lower one isn't ruled out.", "With the Fermi level at the valence-band top, the formation energy is 5.30 eV at a charge of +3. By these runs that charge is never stable, and in a larger cell the defect may not keep it.", "O₂ is taken as no richer than at 1000 K and 1 bar, and all else is at 0 K. With the Fermi level less than 2.42 eV below the conduction-band bottom its energy is below zero, so it would form until it had pushed the Fermi level back.", "The size correction reaches 3.4 eV, so the energy at a charge of −2 and −3 is less sure. The level (+2/+1) lies inside r²SCAN's own valence band, and would leave the gap if it moved with that edge to HSE06's. By this method, the last hole at a charge of +2 is bound hardly more deeply, if at all, than one that traps itself in the perfect crystal, which gains 0.89 eV with its self-interaction avoided. So it may belong or pass to the host, and that charge may not be stable. Its structure at a charge of +2 isn't described here, and may differ by bonds that are broken or made. Only the nearest neighbours are listed, so longer bonds may be left out. HSE06 often makes so wide a gap too narrow, by a few tenths of an eV or, in the widest, by over 2 eV, so levels may lie further from one edge or both than is given, and one just inside the true gap may be missed. The edges' error also passes into the formation energies of charged states, and of those with a shallow or localised carrier."]}, "run_times": {"this_property": ["Our DFT code, r²SCAN single point (25 atoms, 54 k-points): 15 s on 4 vCPUs (AMD EPYC).", "Our DFT code, HSE06 single point (25 atoms, 3×3×3 k-mesh): 25 s on 16 vCPUs (AMD EPYC).", "Our DFT code, r²SCAN single point with band energies (25 atoms, 80 k-points, bands at 4 k-points): 16 s on 4 vCPUs (AMD EPYC).", "Our DFT code, r²SCAN DFPT Γ-point phonons, permittivity and Born charges with their ground state (25 atoms, 54 k-points, further k-points of its own for the field's response): 46 s on 16 vCPUs (AMD EPYC).", "pydefect, finite-size charge corrections, 49 runs: 2 to 3 s each on 4 vCPUs, summing to 2.2 min.", "Its runs, timed or not, include those on the perfect crystal, and any on an element, but not those behind its hull of competing phases."]}}